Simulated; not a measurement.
{"formula": "Li2B4O7", "space_group": "I4_1cd", "property": "the electronic and static permittivities, Born charges and optical vibrations at Γ", "method": {"name": "a repeat of the dielectric response, starting from the crystal as relaxed in r²SCAN", "program": "VASP 6.6.1", "run_in": "r²SCAN", "the_first_calculation_was_run_in": "r²SCAN", "as_run": ["VASP calculated the response to a field from finite fields, and the vibrations at Γ from displacements in r²SCAN, for the crystal as our DFT code relaxed it."], "by_quantity": ["birefringence: r²SCAN, of the electrons alone, at long wavelengths; in size", "refractive index: r²SCAN, of the electrons alone, at long wavelengths"], "the_first_calculation_in_general": "Perturbation theory gives the electronic permittivity and, except in most magnets, the Born charges. Where it can't take the ground state's functional, another stands in. Harmonic vibrations give the ions' part. Against measurements, r²SCAN's electronic permittivity was typically 5% off (HSE06's 2%), at worst 31% high or 66% low, and the top frequency 3%. Across 120 crystals, r²SCAN's static permittivity was typically 4% off below 20, and 21% above. Our DFT code gives the electrons' response and force constants. A repeat uses VASP. Our own scripts take slopes where runs give only forces or Berry phases, impose symmetry and sum rules, find the modes, and apply Gonze and Lee's formulas.", "caveats": ["VASP's response to a field is on a fixed k-mesh, and unlike our DFT code's has no test of its own error."]}, "notes": ["VASP calculated the response to a field from finite fields, and the vibrations at Γ from displacements in r²SCAN, for the crystal as our DFT code relaxed it.", "VASP's response to a field is on a fixed k-mesh, and unlike our DFT code's has no test of its own error. We set its finite fields up to 2.5 times as strong as those from which VASP warns of tunnelling."], "structure": {"cell": {"a": 9.443, "c": 10.471}, "sites": [["Li", "16b", 0.157, 0.1727, 0], ["B", "16b", 0.0521, 0.1127, 0.7408], ["B", "16b", 0.0853, 0.3317, 0.6092], ["O", "8a", 0, 0, 0.1613], ["O", "16b", 0.058, 0.3438, 0.0889], ["O", "16b", 0.0689, 0.1778, 0.3134], ["O", "16b", 0.1362, 0.2192, 0.6752]], "relaxed_in": "r²SCAN", "starting_structure": "a measured one from the Crystallography Open Database"}, "values": {"electronic_permittivity": 2.51, "static_permittivity": 6.1, "refractive_index": 1.585, "birefringence": 0.052, "lowest_optical_vibration_at_Γ_in_cm⁻¹": 101, "highest_vibration_at_Γ_without_the_longitudinal_shift_in_cm⁻¹": 1487, "highest_vibration_at_Γ_with_the_longitudinal_shift_in_cm⁻¹": 1487}, "notes_on_the_results": {"notes": ["Electronic permittivity ε∞, with the ions held: 2.57 in the plane of a and b and 2.40 along c, with a mean of 2.51. Well below the gap and above the vibrations, the mean gives a refractive index of 1.585, and the birefringence is 0.052, with the lower index for a field along c.", "Born charges in e, as means over directions, with their range over an element's sites: Li +1.11, B +2.04 to +2.39, O −1.62 to −1.56.", "Static permittivity, with the ions free and the cell held: 6.27 in the plane of a and b and 5.87 along c, with a mean of 6.13. Of the 3.62 that the ions add to the mean, 0.38 comes from the vibration at 213 cm⁻¹ (kinetic energy 59% Li and 40% O) and 0.36 from that at 134 cm⁻¹ (75% O, 15% B and 10% Li). The polar vibrations' mean frequency, weighted by what each adds and taken over inverse squares, is 267 cm⁻¹.", "Optical vibrations at Γ, without the longitudinal shift, run from 101 to 1487 cm⁻¹, and number 153. The lowest one's kinetic energy is 70% O and 28% B, and the highest one's 68% B and 32% O. With the field that a long polar wave brings, the polar vibrations reach 1475 cm⁻¹ at most, so the highest frequency is still the 1487 of one that isn't polar."]}, "run_times": {"this_calculation": ["VASP, r²SCAN finite-field permittivity and Born charges with their ground state (52 atoms, 3×3×3 k-mesh): 84 min on 16 vCPUs (Intel Xeon).", "VASP, r²SCAN forces in one displaced cell for Γ phonons, 39 runs (52 atoms, 3×3×3 k-mesh): 5.8 to 13 min each on 16 vCPUs, summing to 5.7 h.", "Together these used 114 vCPU-hours."]}}